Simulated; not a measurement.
{"formula": "BaMg2Au4Zn", "space_group": "R-3m", "property": "optical response and colour of a metal", "method": {"name": "r²SCAN", "program": "dft", "known_error": "In our tests on 21 metals, its reflectance near 633 nm missed the measured one by 4 percentage points in the median, but by 19 to 28 in copper, TiN and AuAl₂, and in an earlier test by 38 in VN."}, "notes": ["The spectrum is that of independent particles, without local fields or spin–orbit coupling. The free electrons' damping isn't calculated, but taken as 0.1 eV. The transitions between bands are smeared by 0.1 eV, and their lifetimes, which would smooth peaks and dips, are left out.", "A reflectance is a flat surface's at normal incidence, and the colour is that of its mirror reflection in daylight. They and ε are means over polarisations. The film is free-standing and has that mean ε, and the sunlight is AM1.5G. The sphere is far smaller than the wavelength, and a value for a range is a mean over photon energy. The dip is the lowest clear local minimum from 390 to 750 nm, and its place is only rough.", "r²SCAN puts the filled d bands of Au too high, so any transitions from them begin too low, in a true metal by some tenths of an eV.", "The lowest plasmon is taken as the first energy at which ε₁ rises through zero with an ε₂ under 2, or under 5 if that zero is sharp."], "values": {"unscreened_plasma_energy_of_free_electrons_eV": 4.62, "least_unscreened_plasma_energy_over_polarisations_eV": 2.7, "polarisation_of_plasmon_and_onset": "across c", "lowest_plasmon_eV": null, "interband_onset_eV": null, "reflectance_percent": {"450 nm": 74, "550 nm": 65, "633 nm": 65, "650 nm": 67}, "permittivity_at_633_nm": {"ε1": -11, "ε2": 25}, "dip_in_reflectance": {"wavelength_nm": 580, "reflectance_percent": 63}, "interband_ε2": {"0.5 eV": 44, "0.75 eV": 34, "1 eV": 27, "1.25 eV": 31, "1.5 eV": 34, "2 eV": 23, "3 eV": 6.4, "5 eV": 4.1}, "plasmonic_quality_−ε1/ε2_at_633_nm": 0.46, "colour_CIELAB": {"L*": 85, "a*": 1, "b*": -6, "C*": 6}, "sunlight_absorbed_by_an_opaque_piece_percent": 32, "daylight_through_a_10_nm_film_percent": 19, "width_of_hyperbolic_range_eV": 0.0, "absorption_of_a_small_sphere_in_water_um2_per_um3": {"400 to 700 nm": 14, "700 to 1350 nm": 3.6}, "mean_interband_ε2_from_800_to_2500_nm": 32}, "structure": {"cell": {"a": 4.555, "c": 29.017}, "sites": [["Ba", "3a", 0, 0, 0], ["Mg", "6c", 0, 0, 0.231], ["Au", "6c", 0, 0, 0.1348], ["Au", "6c", 0, 0, 0.4085], ["Zn", "3b", 0, 0, 0.5]], "relaxed_in": "r²SCAN", "starting_structure": "a calculated one from the Alexandria database"}, "ground_state": {"method": "r²SCAN", "program": "dft", "energy_above_hull_meV_per_atom": 83, "magnetic_order": "none"}, "notes_on_the_results": {"notes": ["The free electrons' plasma energy is 4.62 eV (5.3 across c and 2.7 along c). The plasmon is given for light polarised across c, where the crystal conducts best. That polarisation's ε₁ first rises through zero at 7.25 eV, but with an ε₂ of 2.2 that is too damped to count as a plasmon. With such a loss a zero counts only if its width is under a fifth of its energy, and this one's width is more than that energy. That polarisation has no plasmon up to 20 eV.", "Up to 8 eV, the mean ε₂ of the transitions between bands has local peaks of 37 at 1.6 eV and 4.1 at 5.0 eV. For light polarised across c, the ε₂ of the transitions between bands is already over 1 at 0.3 eV, the lowest energy that is looked at, so no onset is given.", "At 633 nm, by axis, ε is −7.6 + 15i across c and −19 + 46i along c. Depending on the polarisation, it reflects 61% across c and 73% along c, a contrast of 12 points.", "Between 0.5 and 5 eV, a small sphere of it in water absorbs with its most prominent peak at 4.04 eV, where its cross-section for each volume is 134 μm² per μm³ and ε is −2.8 + 3.0i. The sphere's plasmon needs ε₁ near −3.5 and a small ε₂.", "From 0.43 eV to 1.74 eV, ε₁ is negative for one polarisation and positive for another, and that is the widest of several such stretches. But to count as hyperbolic it has to be larger in size than ε₂ in both, and no such range is 0.05 eV wide. Within that stretch it comes nearest at 0.68 eV, where ε is −50 + 49i across c and 22 + 27i along c."]}, "run_times": {"this_property": ["r²SCAN single point with independent-particle optics (8 atoms, 432 k-points, 115 bands, k·p interpolation between the k-points): 1.8 min on 4 vCPUs (AMD EPYC)."]}}